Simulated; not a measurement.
{"formula": "Rh5Ga2Sb", "space_group": "Pbam", "property": "orbital make-up of the electronic states", "method": {"name": "r²SCAN, with Löwdin's projections of the states", "program": "our DFT code", "known_error": "In our tests on 61 crystals, our DFT code and VASP agreed within 0.05 eV on a centre and 1 point on a share nine times in ten, but another choice of orbitals often changes a share by 10 to 60% of itself, and typically moves a centre by 0.1 eV, or by 0.3 for an early metal's d and 0.7 for a metal's p."}, "notes": ["Our DFT code projects the states on free atoms' orbitals, made orthogonal by Löwdin's method, and our own script averages over energy, so counts and shares are approximate.", "A shell's centre is the mean energy of the middle 80% of its filled states, over all its element's atoms, and its marks are the means around their 10% and 90% points. Its count includes its share of the bonds, so a formally empty shell has one too.", "Energies are from the Fermi level, and states are counted down to −12 eV, or −17 for Ga 4s, Ga 4p, Sb 5s and Sb 5p. A shell may have gaps between its marks, so its centre is a mean and needn't be a level. Weight in a distant band can pull a mark far out, and the centre too.", "Densities of states are of both spins, and are converged to about 5%, except beside narrow peaks and in dips. Those at the Fermi level are averaged over about 0.1 eV, so beside a steep edge they take in its tail.", "The rest of the states lies in shells that aren't named, such as most elements' outer s, or in no orbital, as between the atoms. Most metals' empty p shells aren't projected on, so their neighbours' counts and shares take in part of that weight.", "These states are calculated without spin–orbit coupling, which would split Sb 5p."], "caution": "The crystal's structure or ground state is in some doubt; see the notes after the results.", "structure": {"cell": {"a": 5.446, "b": 10.399, "c": 4.157}, "sites": [["Rh", "2a", 0, 0, 0], ["Rh", "4g", 0.1482, 0.2695, 0], ["Rh", "4h", 0.1721, 0.6113, 0.5], ["Ga", "4h", 0.121, 0.8534, 0.5], ["Sb", "2c", 0, 0.5, 0]], "relaxed_in": "r²SCAN", "starting_structure": "a calculated one from the Alexandria database"}, "values": {"filled_shells": {"Rh 4d": {"electrons_per_atom": 8.4, "centre_eV": -2.58, "lower_mark_eV": -5.0, "upper_mark_eV": -0.8}, "Ga 4s": {"electrons_per_atom": 1.1, "centre_eV": -7.35, "lower_mark_eV": -8.6, "upper_mark_eV": -3.2}, "Ga 4p": {"electrons_per_atom": 2.0, "centre_eV": -3.98, "lower_mark_eV": -7.2, "upper_mark_eV": -1.6}, "Sb 5s": {"electrons_per_atom": 1.4, "centre_eV": -11.02, "lower_mark_eV": -11.8, "upper_mark_eV": -5.7}, "Sb 5p": {"electrons_per_atom": 3.0, "centre_eV": -5.03, "lower_mark_eV": -7.2, "upper_mark_eV": -1.9}}, "states_at_the_fermi_level_per_eV_per_atom": 0.7, "mean_states_per_eV_per_atom_in_ranges_from_the_fermi_level": {"−1.5 to 0 eV": 1.05, "−0.3 to 0 eV": 0.59, "0 to 0.3 eV": 0.52, "0 to 1.5 eV": 0.42}, "shares_at_the_fermi_level_percent": {"Rh 4d": 92, "Sb 5p": 2, "Ga 4p": 2, "Ga 4s": 1, "the rest": 2}, "states_at_the_fermi_level_per_eV_per_atom_of_its_element": {"Rh 4d": 1.03, "Ga 4s": 0.022, "Ga 4p": 0.059, "Sb 5s": 0.02, "Sb 5p": 0.14}}, "ground_state": {"method": "r²SCAN", "program": "our DFT code", "energy_above_hull_meV_per_atom": 21, "magnetic_order": "ferromagnetic", "kind_of_order_is_decided_in_this_method": false}, "notes_on_the_results": {"notes": ["Within 1.5 eV of the Fermi level the density of states, per eV and atom and averaged over about 0.1 eV, is highest (1.67) at −1.45 eV. Within 1.5 eV of the Fermi level it is lowest (0.24) at +0.70 eV.", "The remaining notes are on the crystal's structure and ground state.", "DFT often gives a metal weak moments that the real one lacks, so this one's may not be real."]}, "run_times": {"this_property": ["Our DFT code, r²SCAN single point with density of states, 2 runs (16 atoms, 1,344-point k-mesh for the density of states, spin-polarised): 1.9 min (252 k-points) and 3.9 min (780 k-points) on 16 vCPUs (AMD EPYC)."]}}